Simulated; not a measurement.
{"formula": "ZrSnS3", "space_group": "Pnma", "property": "the electronic and static permittivities, Born charges and optical vibrations at Γ", "method": {"name": "the dielectric response, starting from the crystal as relaxed in PBEsol", "program": "our DFT code", "run_in": "PBEsol", "as_run": ["Our DFT code calculated the response to a field and the vibrations at Γ by perturbation theory in PBEsol, for the relaxed crystal. The k-mesh may be coarse for the vibrations. It wasn't refined further, since a small error in their forces would change the static permittivity by under 4%."], "by_quantity": ["birefringence: PBEsol, of the electrons alone, at long wavelengths; in size", "refractive index: PBEsol, of the electrons alone, at long wavelengths"], "in_general": "Perturbation theory gives the electronic permittivity and, except in most magnets, the Born charges. Where it can't take the ground state's functional, another stands in. Harmonic vibrations give the ions' part. Against measurements, r²SCAN's electronic permittivity was typically 5% off (HSE06's 2%), at worst 31% high or 66% low, and the top frequency 3%. Across 120 crystals, r²SCAN's static permittivity was typically 4% off below 20, and 21% above. Our DFT code gives the electrons' response and force constants. A repeat uses VASP. Our own scripts take slopes where runs give only forces or Berry phases, impose symmetry and sum rules, find the modes, and apply Gonze and Lee's formulas.", "caveats": ["In our tests r²SCAN's ε∞ was 7% above measurement in GaAs, but 29% in Cu₂O, whose band edge has d states."]}, "caution": "Some of these results are doubtful; see the notes after them.", "values": {"electronic_permittivity": 10.59, "static_permittivity": 26.0, "refractive_index": 3.254, "birefringence": 0.219, "lowest_optical_vibration_at_Γ_in_cm⁻¹": 28, "highest_vibration_at_Γ_without_the_longitudinal_shift_in_cm⁻¹": 331, "highest_vibration_at_Γ_with_the_longitudinal_shift_in_cm⁻¹": 332}, "structure": {"cell": {"a": 9.196, "b": 3.692, "c": 13.614}, "sites": [["Zr", "4c", 0.1631, 0.25, 0.0465], ["Sn", "4c", 0.0405, 0.25, 0.6699], ["S", "4c", 0.0087, 0.25, 0.8903], ["S", "4c", 0.1677, 0.25, 0.4884], ["S", "4c", 0.2719, 0.25, 0.2168]], "relaxed_in": "PBEsol", "starting_structure": "a measured one from the Crystallography Open Database"}, "notes_on_the_results": {"notes": ["Our DFT code calculated the response to a field and the vibrations at Γ by perturbation theory in PBEsol, for the relaxed crystal. The k-mesh may be coarse for the vibrations. It wasn't refined further, since a small error in their forces would change the static permittivity by under 4%.", "Electronic permittivity ε∞, with the ions held: 10.40 along a, 11.39 along b and 9.96 along c, with a mean of 10.59. Well below the gap and above the vibrations, the mean gives a refractive index of 3.254, and the birefringence is 0.219. In PBEsol, whose gaps are usually too narrow, the least direct gap is only 0.75 eV, so the index and the figures that follow from it may be too large. In our tests r²SCAN's ε∞ was 7% above measurement in GaAs, but 29% in Cu₂O, whose band edge has d states.", "Born charges in e, as means over directions: Zr +4.99 (principal values +2.47, +5.60 and +6.91), Sn +3.01 (principal values +2.53, +2.99 and +3.51), S1 −2.96 (principal values −3.36, −3.18 and −2.35), S2 −2.74 (principal values −3.98, −2.54 and −1.69), S3 −2.30 (principal values −2.84, −2.56 and −1.50).", "Static permittivity, with the ions free and the cell held: 20.1 along a, 34.9 along b and 22.9 along c, with a mean of 26.0. Of the 15.4 that the ions add to the mean, 7.47 comes from the vibration at 172 cm⁻¹ (kinetic energy 66% S and 29% Zr), 2.42 from that at 60 cm⁻¹ (48% Sn, 28% Zr and 23% S) and 1.84 from that at 233 cm⁻¹ (75% S, 15% Zr and 10% Sn). The lowest vibration that adds 0.1 or more is at 28 cm⁻¹ (43% Sn, 29% Zr and 27% S), and adds 0.24. The polar vibrations' mean frequency, weighted by what each adds and taken over inverse squares, is 102 cm⁻¹.", "Optical vibrations at Γ, without the longitudinal shift, run from 28 to 331 cm⁻¹, and number 57. The lowest one's kinetic energy is 43% Sn, 29% Zr and 27% S, and the highest one's 68% S and 31% Zr. With the field that a long polar wave brings, the highest frequency in any direction is 332 cm⁻¹, and that vibration's kinetic energy is 62% S and 35% Zr."], "on_the_method": {"caveats": ["In PBEsol, whose gaps are usually too narrow, the least direct gap is only 0.75 eV, so the index and the figures that follow from it may be too large."]}}, "run_times": {"this_calculation": ["Our DFT code, PBEsol DFPT Γ-point phonons, permittivity and Born charges with their ground state (20 atoms, 84 k-points, further k-points of its own for the field's response): 3.4 min on 16 vCPUs (Intel Xeon)."]}}